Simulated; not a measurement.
{"formula": "MoNi2Si3", "space_group": "Pmc2_1", "property": "Bader charges", "method": {"name": "r²SCAN, with Bader's analysis of the density", "program": "our DFT code", "known_error": "In our tests on over 100 crystals, our DFT code's and VASP's mean charges of an element differed by 0.01 e in the median, and by about 0.3 e at most, in perchlorates, where our DFT code's match a calculation with all the electrons."}, "notes": ["Sites are numbered by element in the order of the structure's list, and are given only where an element's atoms differ by 0.05 e or more.", "A Bader charge is not an oxidation state: in a salt it's usually smaller, and in an alloy it also counts how the atoms share the space.", "Our own script averages the atoms' charges, and gives any maximum of the density on a bond between two like atoms of a non-metal or metalloid to those atoms.", "Electrons between the atoms, as in an electride, count as an atom's unless the density has a maximum there."], "structure": {"cell": {"a": 3.414, "b": 8.656, "c": 5.189}, "sites": [["Mo", "2a", 0, 0.1045, 0], ["Ni", "2a", 0, 0.2274, 0.4981], ["Ni", "2b", 0.5, 0.462, 0.5223], ["Si", "2a", 0, 0.3903, 0.8398], ["Si", "2b", 0.5, 0.0864, 0.6515], ["Si", "2b", 0.5, 0.2856, 0.1955]], "relaxed_in": "r²SCAN", "starting_structure": "a calculated one from the Alexandria database"}, "values": {"mean_charges_e": {"Mo": 0.25, "Ni": -0.54, "Si": 0.28}, "charges_of_unlike_sites_e": {"Ni1": -0.61, "Ni2": -0.48, "Si1": 0.37, "Si2": 0.2, "Si3": 0.27}, "mean_basin_volumes_Å3": {"Mo": 14.6, "Ni": 12.3, "Si": 12.5}}, "ground_state": {"method": "r²SCAN", "program": "our DFT code", "energy_above_hull_meV_per_atom": 49, "magnetic_order": "none"}, "run_times": {"this_property": ["Our DFT code, r²SCAN single point with Bader charges (12 atoms, 560 k-points): 98 s on 4 vCPUs (AMD EPYC)."]}}